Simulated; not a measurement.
{"formula": "MgS", "space_group": "Fm-3m", "property": "a structure, formation energy and energy above competing phases from up to four learned potentials", "method": {"name": "a look by learned potentials, starting from the crystal as relaxed in r²SCAN", "program": "UPET 0.3.1; MACE 0.3.16; ASE 3.30", "run_in": "the learned potential PET-MAD", "as_run": ["Learned potentials relaxed the crystal again, with its symmetry kept, so the structure and all values here come from their relaxations and not from DFT's. They give no moments and no gap. This is PET-MAD's structure."], "in_general": "Up to four learned potentials, and not DFT, relax the crystal, its elements and its likeliest competing phases: PET-MAD 1.6 and PET-OMATPES, which learned r²SCAN, and PET-OMat and MACE-MPA-0, which learned PBE. The first that suits it gives the values. None has dispersion or tells magnetic orders apart. For nine in ten dense, nonmagnetic crystals, volume was within 1% of r²SCAN's, and energy above competing phases within 25 meV per atom. ASE relaxes each structure, and our own scripts compare their energies. A gas is taken as a solid, with a fixed correction to r²SCAN's gas in the potentials that learned that functional."}, "notes": ["potential | learned from | space group | volume (Å³ per atom) | formation energy (eV per atom) | height above the lowest mixture (meV per atom) | height above the formula's lowest other listed structure (meV per atom)", "Fixed settings of the potentials' relaxations of a crystal and its competing phases, unless a run says otherwise: BFGS moves the atoms and the cell together, in steps of up to 0.15 Å, until the forces are under 0.003 eV/Å or ten energies in a row lie within 0.04 meV per atom. It stops after 300 steps, or fewer in a cell of over 20 atoms, and has then settled only if its energy moved by under 2 meV per atom in the last fifth of those steps."], "values": {"volume_in_a_learned_potential_at_its_own_relaxed_structure_in_Å³_per_atom": 17.65, "formation_energy_in_a_learned_potential_at_its_own_relaxed_structures_in_eV_per_atom": -1.684, "energy_above_competing_phases_in_a_learned_potential_at_its_own_relaxed_structures_in_meV_per_atom": -854}, "structure": {"cell": {"a": 5.204}, "sites": [["Mg", "4a", 0, 0, 0], ["S", "4b", 0.5, 0.5, 0.5]], "relaxed_in": "r²SCAN", "starting_structure": "a measured one from the Crystallography Open Database"}, "notes_on_the_results": {"notes": ["Learned potentials relaxed the crystal again, with its symmetry kept, so the structure and all values here come from their relaxations and not from DFT's. They give no moments and no gap. This is PET-MAD's structure.", "Relaxed MgS: space group Fm-3m, 2 atoms in the primitive cell, 17.65 Å³ per atom, 2.65 g/cm³", "{\"group\": \"Fm-3m\", \"cell\": {\"a\": 5.207}, \"sites\": [[\"Mg\", \"4a\", 0, 0, 0], [\"S\", \"4b\", 0.5, 0.5, 0.5]]}", "Neighbours: Mg has 6 S at 2.60 Å [MgS₆ octahedron]. S has 6 Mg at 2.60 Å. The shortest Mg–Mg distance is 3.68 Å.", "PET-MAD | r²SCAN | Fm-3m | 17.65 | −1.684 | −854 | −33", "PET-OMATPES | r²SCAN | Fm-3m | 17.62 | −1.666 | −841 | −28", "PET-OMat | PBE | Fm-3m | 17.84 | −1.421 | −736 | −6", "MACE-MPA-0 | PBE | Fm-3m | 17.73 | −1.423 | −742 | 1", "Each potential's energies are on its own scale. It relaxed the elements too, and the listed phases that were likeliest to compete: one compound of another formula and 2 other structures of this formula. In PET-MAD the energy above these competing phases is −854 meV per atom, which is the height above the mixture.", "In each potential, the lowest mixture is 75% MgS₂ (structure by analogy, space group Pa-3) and 25% elemental Mg (space group P6_3/mmc), by atoms. In each potential, the formula's lowest other listed structure is MgS (from the Materials Project, space group P6_3mc).", "Relaxing the crystal took 2 steps in PET-MAD, 2 steps in PET-OMATPES (from PET-MAD's result), 2 steps in PET-OMat and 2 steps in MACE-MPA-0."]}, "run_times": {"this_calculation": ["The learned potentials MACE-MPA-0, PET-MAD, PET-OMat and PET-OMATPES, relaxation in each, 8 runs: from 25 s (2 atoms) to 1.9 min (32 atoms) on 4 vCPUs (AMD EPYC), summing to 5.2 min."]}}